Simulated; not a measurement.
{"material": "amorphous Ti₈₈La₁₂ oxide", "nominal_atomic_percent": {"La": 4.08, "O": 65.99, "Ti": 29.93}, "how_its_cells_were_made": "The learned potential PET-MAD-S 1.6 cooled 6 melts of about 100 atoms (starting temperature 2800 to 3300 K) at 61 to 73 K/ps, with its pressure corrected to DFT's, to 45% of their starting temperature, and then to 300 K in a few ps. VASP, in r²SCAN+rVV10 without spin, then relaxed each glass's atoms and volume at 0 K. Springs kept the hot anions from pairing. So fast a quench leaves more disorder than a real glass has, and the composition may really crystallise or unmix.", "cell": "Number 1 of 5. One cell's values scatter about the glass's.", "atoms_in_the_cell": {"La": 4, "O": 66, "Ti": 30}, "structure": {"method": "A learned potential's quench, last relaxed in r²SCAN+rVV10 by our DFT code.", "cubic_cell_side_angstrom": 10.653, "positions_angstrom": {"La": [[1.51, 4.06, 6.03], [9.83, 8.3, 10.22], [6.87, 5.82, 5.07], [0.28, 5.33, 2.09]], "O": [[6.98, 3.86, 6.59], [7.77, 7.73, 0.8], [5.3, 3.33, 8.68], [9.15, 0.98, 10.2], [8.03, 1.98, 4.86], [9.75, 0.31, 3.73], [6.8, 0.31, 2.95], [4.54, 4.35, 5.49], [9.8, 4.17, 7.58], [10.53, 7.74, 1.94], [0.13, 8.21, 7.1], [6.88, 10.34, 5.88], [5.34, 8.98, 2.59], [2.14, 4.06, 8.88], [4.22, 5.28, 2.73], [4.74, 7.0, 4.84], [4.54, 7.07, 1.07], [4.2, 9.82, 10.18], [8.08, 7.51, 6.3], [6.56, 1.91, 0.3], [2.8, 5.8, 6.99], [1.64, 0.77, 4.0], [2.51, 3.42, 3.87], [8.53, 1.74, 7.64], [8.65, 2.24, 2.09], [10.6, 3.68, 10.19], [2.5, 1.37, 9.91], [0.81, 10.24, 1.33], [3.31, 0.24, 1.86], [8.32, 6.54, 8.79], [1.25, 9.79, 9.18], [5.29, 8.71, 6.95], [8.23, 8.87, 3.84], [9.33, 5.9, 0.35], [8.91, 4.36, 4.86], [1.41, 2.59, 1.54], [5.79, 6.29, 7.25], [6.66, 6.86, 2.8], [2.64, 8.25, 5.93], [6.73, 10.07, 0.59], [7.95, 9.27, 8.58], [0.51, 1.9, 8.25], [10.54, 2.38, 5.59], [2.82, 7.83, 3.07], [6.21, 4.95, 0.55], [3.43, 10.47, 7.55], [5.34, 1.67, 6.09], [1.23, 0.06, 6.65], [6.1, 0.4, 8.24], [4.32, 10.33, 4.66], [8.89, 9.85, 1.52], [3.93, 5.96, 9.68], [8.14, 3.72, 9.52], [1.08, 5.96, 4.42], [5.83, 8.02, 9.44], [3.03, 7.85, 8.4], [0.49, 6.31, 9.12], [9.29, 10.27, 6.1], [0.24, 8.75, 4.42], [6.36, 3.82, 3.56], [2.36, 8.36, 0.3], [4.42, 1.99, 3.15], [3.04, 2.51, 7.0], [3.93, 3.38, 0.44], [2.15, 5.13, 0.73], [8.57, 4.95, 2.5]], "Ti": [[3.94, 7.89, 10.14], [4.57, 7.29, 2.94], [4.23, 7.25, 6.62], [2.15, 3.16, 10.55], [6.44, 3.45, 10.06], [9.7, 2.37, 9.14], [4.9, 10.51, 6.41], [3.99, 5.18, 0.79], [1.74, 7.62, 4.47], [2.32, 5.84, 8.74], [7.57, 5.95, 1.34], [0.26, 0.7, 5.2], [7.04, 7.46, 7.99], [2.45, 1.81, 2.81], [7.97, 0.15, 4.38], [1.76, 9.11, 7.56], [8.06, 3.3, 3.45], [8.0, 0.95, 0.97], [5.96, 9.85, 9.67], [2.31, 10.19, 0.25], [7.24, 8.81, 2.22], [7.76, 0.1, 7.47], [10.37, 9.46, 2.56], [4.82, 0.12, 3.01], [4.4, 3.76, 3.79], [5.16, 3.21, 6.87], [2.23, 1.27, 7.99], [9.56, 8.5, 5.82], [8.69, 3.25, 6.34], [9.67, 5.16, 9.3]]}}, "density": {"method": "The volume that VASP's r²SCAN+rVV10 gave after the learned potential's quench.", "known_error": "It was 4% from the measured density (root mean square) in 45 oxide glasses and dense films.", "g_per_cm3": 4.19}, "thermal_conductivity": {"method": "Calculated by the harmonic theory of Allen and Feldman, in r²SCAN+rVV10 without spin, by our plane-wave PAW DFT code. That relaxed the cell's atoms again at its volume, to 0.003 eV/Å, and found its force constants by perturbation theory, at 500 eV and Γ. They were interpolated to 4×4×4 wavevectors, with the long-ranged forces of the Born charges. A mode's diffusivity sums its couplings to the others by the heat flux, and we gave that sum's delta function a Gaussian's standard deviation of 1.2 meV, which is four spacings of the lower half of the modes. The modes have Bose–Einstein statistics, and the structure is frozen at every temperature. Anharmonicity, the long free paths of sound waves, any electrons' heat and a film's interfaces are left out.", "known_error": "It usually reads low, and it failed its check on films. For about 55 bulk oxide glasses at room temperature, it gave a median 0.8 of the measured value, and 0.65 to 1.1 for eight in ten. About a quarter of those were measured as diffusivities, which we multiplied by our own heat capacities. For 19 oxide and nitride films the median was 0.8 too, but that range was 0.5 to 1.6, and it predicted the changes between one laboratory's films no better than assuming none. In–Zn and In–Ga–Zn oxides read 0.45 to 0.75, and no oxide of Hf or Zr could be checked. Other temperatures are nearly unchecked, and the cold values can be much lower still, as Si₃N₄'s was at 100 K.", "at_300_k_w_per_m_k": 1.02, "along_x_y_and_z_at_300_k_w_per_m_k": [0.948, 1.04, 1.08], "by_temperature_w_per_m_k": {"100 K": 0.457, "150 K": 0.671, "200 K": 0.827, "250 K": 0.94, "300 K": 1.02, "400 K": 1.13, "500 K": 1.18, "600 K": 1.22}}, "dielectric_response": {"method": "Perturbation theory in r²SCAN+rVV10 by our DFT code, on a shifted 2×2×2 mesh, with the ions' part from the harmonic modes at Γ. One soft mode can dominate that part in a cell.", "known_error": "These weren't themselves checked against measurements. In 356 oxide cells both constants were a median 2% above those of a method in VASP, whose static constant erred by about 25% against measured oxides. That one was 1.6 to 1.8 times too high for five of nine films with much La or Zr, and only 0.4 to 0.6 of the four highest measured constants, those of Nb₂O₅, SrTa₂O₆, LaLuO₃ and a bismuth borate.", "electronic_dielectric_constant": 5.2, "static_dielectric_constant": 33.9, "mean_born_charges_e": {"La": 4.51, "O": -2.64, "Ti": 5.21}}, "notes_on_the_results": {"remarks": ["One melt gave no relaxation. The relaxation stalled."]}, "run_times": ["r²SCAN+rVV10 relaxation, perturbation theory with a field and Allen–Feldman sums in our DFT code (100 atoms): 535 s on 16 vCPUs (AMD EPYC)."]}